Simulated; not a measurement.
{"formula": "K4H3Cl", "space_group": "Cmmm", "property": "spin–orbit splittings at the band edges", "method": {"name": "r²SCAN with spin–orbit coupling", "program": "dft", "known_error": "In our tests on 11 semiconductors with no atom heavier than tellurium, r²SCAN's split-off energies were typically 5% under the measured ones (in Carrier and Wei, arXiv:cond-mat/0403409), while its gaps are usually too narrow, and its spin splittings have had only one test against measurement (Sakano et al., arXiv:1205.3005)."}, "notes": ["The bands, and so the gap, were made self-consistent with spin–orbit coupling, with no atom moved.", "The crystal has an inversion, which with time reversal keeps every level twofold, so no band's spins are split.", "Coordinates of k are in the reciprocal axes of the conventional cell.", "The remaining notes are on the crystal's structure and ground state.", "The gap in r²SCAN+rVV10 is typically 20 to 30% too narrow, by our tests."], "values": {"r²SCAN_gap_without_the_coupling_eV": 4.14, "r²SCAN_gap_with_the_coupling_eV": 4.14, "valence_top_at": "zone-boundary point k = (0, 1, 0.5)", "conduction_bottom_at": "Γ", "valence_spin_splitting_meV": 0, "valence_spin_splitting_coefficient_α_eV_Å": 0, "conduction_spin_splitting_meV": 0, "conduction_spin_splitting_coefficient_α_eV_Å": 0}, "structure": {"cell": {"a": 8.257, "b": 11.674, "c": 4.116}, "sites": [["K", "4g", 0.2685, 0, 0], ["K", "4j", 0, 0.2587, 0.5], ["H", "2c", 0.5, 0, 0.5], ["H", "4e", 0.25, 0.25, 0], ["Cl", "2d", 0, 0, 0.5]], "relaxed_in": "r²SCAN+rVV10", "starting_structure": "a calculated one from the Alexandria database"}, "ground_state": {"method": "r²SCAN+rVV10", "program": "dft", "energy_above_hull_meV_per_atom": 18, "magnetic_order": "none"}, "notes_on_the_results": {"notes": ["Without the coupling, neither edge is a threefold level that lies clear of the other bands, so no split-off energy is given."]}, "run_times": {"this_property": ["r²SCAN single point, 2 runs (8 atoms): 4 s (54 k-points) and 21 s (224 k-points) on 4 vCPUs (Intel Xeon).", "r²SCAN single point with band energies, 2 runs (8 atoms, 54 k-points): 11 s (bands at 76 k-points) and 14 s (bands at 22 k-points) on 4 vCPUs (Intel Xeon).", "r²SCAN+SOC single point with band energies (8 atoms, 54 k-points, with a search for the band edges over many further k-points): 7 s on 16 vCPUs (Intel Xeon).", "Together these used 5.2 vCPU-minutes."]}}